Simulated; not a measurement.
{"formula": "GaSbS3", "space_group": "P2_1/c", "property": "band gap", "method": {"name": "HSE06, without phonons or spin–orbit coupling, but for the values that name the coupling", "program": "dft", "known_error": "In our tests on 150 semiconductors to which it gave 1 to 4 eV, HSE06 missed the measured gap by 0.3 eV on average, and was up to about 1 eV too narrow in ionic ones."}, "notes": ["HSE06's band edges were sought on its k-mesh, at points where the ground state's bands lie at or near their edges, and where its own levels pointed to a narrower gap. So a place that symmetry doesn't fix is usually taken from those bands, and is only rough.", "The change that spin–orbit coupling makes to the gap is from HSE06 made self-consistent with it.", "Coordinates of k are in the reciprocal axes of the conventional cell."], "caution": "The crystal's structure or ground state is in some doubt; see the notes after the results.", "structure": {"cell": {"a": 8.547, "b": 6.133, "c": 10.462, "beta": 117.97}, "sites": [["Ga", "4e", 0.0899, 0.2412, 0.0622], ["Sb", "4e", 0.2882, 0.7271, 0.7732], ["S", "4e", 0.0252, 0.0754, 0.8446], ["S", "4e", 0.195, 0.5977, 0.0273], ["S", "4e", 0.367, 0.1452, 0.2378]], "relaxed_in": "r²SCAN+rVV10", "starting_structure": "a calculated one from the Alexandria database"}, "values": {"band_gap_eV": 2.68, "gap_type": "indirect", "valence_top_at": "near k = (0.07, 0.01, −0.19)", "conduction_bottom_at": "near k = (0.5, 0.44, 0)", "least_direct_gap_eV": 2.73, "least_direct_gap_at": "near k = (0.12, 0.02, −0.24)", "band_gap_with_spin_orbit_eV": 2.66, "least_direct_gap_with_spin_orbit_eV": 2.71}, "ground_state": {"method": "r²SCAN+rVV10", "program": "dft", "energy_above_hull_meV_per_atom": 79, "band_gap_eV": 2.14, "band_gap_with_spin_orbit_eV": 2.12, "magnetic_order": "none"}, "notes_on_the_results": {"notes": ["The remaining notes are on the crystal's structure and ground state.", "Another structure of this formula, one built by analogy with a form of InSbS₃, in space group Pnma, lies 45 meV per atom below the crystal."]}, "run_times": {"this_property": ["HSE06 single point with band energies (20 atoms, 24 k-points, bands at 10 k-points): 27 s on 32 vCPUs (AMD EPYC).", "HSE06 single point with band energies (20 atoms, 12 k-points, bands at 3 k-points): 18 s on 16 vCPUs (AMD EPYC).", "HSE06+SOC single point with band energies (20 atoms, 12 k-points, bands at 3 k-points): 87 s on 32 vCPUs (AMD EPYC).", "Together these used 66 vCPU-minutes."]}}